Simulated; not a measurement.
{"formula": "Nb6PdAu", "space_group": "Pm-3", "property": "plasma frequency and Fermi velocity", "method": {"name": "r²SCAN", "program": "The DFT code and BoltzTraP2 26.3.1", "known_error": "In our tests on 28 metals, its plasma frequencies missed the measured ones by 13% in the median and were mostly too high, most of all in the magnets Fe and FeSn, at 1.7 and 2.6 times the measured."}, "notes": ["BoltzTraP2 interpolated the bands from 589 irreducible k-points. The sums over the Fermi surface are at 300 K, without spin–orbit coupling. The plasma frequency is Drude's, unscreened. All electrons are taken to have one mean free path λ, which isn't calculated. Correlations that make electrons heavier are left out."], "structure": {"cell": {"a": 5.196}, "sites": [["Nb", "6f", 0.247, 0, 0.5], ["Pd", "1a", 0, 0, 0], ["Au", "1b", 0.5, 0.5, 0.5]], "relaxed_in": "r²SCAN", "starting_structure": "a calculated one, made by putting other elements into a structure from the Materials Project or the Crystallography Open Database and relaxing it with the learned potential PET-OMat"}, "values": {"plasma_frequency_eV": 3.31, "rms_fermi_velocity_1e5_m_per_s": 2.2, "resistivity_times_mean_free_path_1e-16_ohm_m2": 11.2}, "ground_state": {"method": "r²SCAN", "program": "dft", "energy_above_hull_meV_per_atom": 18, "magnetic_order": "none"}, "run_times": {"this_property": ["r²SCAN single point with band energies, 2 runs (8 atoms, 432 k-points): 16 s (bands at 38 k-points) and 23 s (bands at 90 k-points) on 4 vCPUs (Intel Xeon).", "r²SCAN single point with band energies, 5 runs (8 atoms, 432 k-points): from 9 s (bands at 320 k-points) to 15 s (bands at 589 k-points) on 16 vCPUs, summing to 55 s.", "BoltzTraP2, band interpolation and Boltzmann transport, 4 runs (8 atoms, 8 bands): from 5 s (38 irreducible k-points) to 9 s (589 irreducible k-points) on 4 vCPUs (AMD EPYC), summing to 28 s.", "Together these used 19 vCPU-minutes."]}}